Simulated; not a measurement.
{"material": "Mo(110) on LaOBr(001) (matlockite structure)", "family": "metal films on oxides and halides", "design": {"metal": "Mo(110)", "substrate": "LaOBr(001)"}, "interface": "Mo(110) on LaOBr(001) (matlockite structure)", "metal_structure": "bcc", "model": "A clean film on a clean face, at 0 K. It is strained to a common cell with at least six of its atoms to a layer, and never to a smaller one or a multiple of that, even where the two lattices match, so it usually meets the face at many different sites. The work of adhesion is the work to part them, or twice the metal's surface energy if that is less. The contact angle follows from it by the Young–Dupré equation.", "method": "r²SCAN+rVV10 with PAW at 450 eV, in the DFT code. The learned potential PET-MAD searched for the face's reconstruction and the film's placing, and DFT relaxed the lowest that it found, with the ceramic's lower half held and the film's outer layers rigid. There is no dipole correction. Each material's crystal and surface energy, and an insulator's band edges, were calculated once beforehand, and aren't among this design's timed runs.", "check_against_measurements": {"summary": "The work of adhesion was compared with published wetting, mostly read at second hand (Harding 1970, Ogino 1973, Li 1992, Gladkikh 2015, and others). Nearly all is of liquid drops, whose works were divided by 0.78, the median ratio of the liquids' measured tensions to the calculated surface energies. On 46 pairs, changes were 0.73 J/m² off, against 0.84 for predicting none, but changes of substrate alone were no better than predicting none, and Fe, Co and Ni on silica came out about 1 J/m² too low. So the least change is supported only for a change of metal. A single contact angle, fitted to all pairs, does better, at 0.60. Pairs that reacted in the laboratory were left out, though some are allowed here, such as Ti on MgO. The angle was not scored, and the height and the barrier are unchecked. Three pairs that were found later, on Y₂O₃ and BaTiO₃, were missed by 0.4 to 0.6 J/m², and leave those figures nearly as they are. Only 16 of the listed crystals were compared, so the rest are unchecked, as are films of Sb, Bi and compounds.", "properties": {"work of adhesion": {"bar": "missed, with an error in a change of 0.73 J/m² where at most 0.45 was allowed, and 73% of signs right where 80% were needed", "least_change_taken_as_resolved": "0.8 J/m²"}}, "failed": {"a work of adhesion's change between two substrates": "an error in a change of 0.68 J/m², against a bar of 0.45 and 0.60 for predicting no change"}}, "work_of_adhesion_J_per_m2": 0.62, "work_to_part_J_per_m2": 0.62, "work_to_part_before_sides_relax_J_per_m2": 0.7, "work_to_part_by_PET_MAD_J_per_m2": 0.26, "given_back_as_sides_relax_J_per_m2": {"film": 0.03, "ceramic": 0.04}, "contact_angle_degrees": 145, "metal_surface_energy_J_per_m2": 3.37, "ceramic_surface_energy_mean_of_both_faces_J_per_m2": 0.23, "first_layer_above_highest_ceramic_atom_angstrom": 2.41, "first_layer_to_nearest_ceramic_atom": {"Mo–Br": {"least_angstrom": 2.68, "mean_angstrom": 2.99, "film_atoms": 12, "film_atoms_near_the_least": 8, "near_means_within_angstrom": 0.35}, "Mo–La": {"least_angstrom": 4.14, "mean_angstrom": 4.37, "film_atoms": 12, "film_atoms_near_the_least": 8, "near_means_within_angstrom": 0.35}, "Mo–O": {"least_angstrom": 5.2, "mean_angstrom": 5.33, "film_atoms": 12, "film_atoms_near_the_least": 12, "near_means_within_angstrom": 0.35}}, "in_the_top_angstrom_of_a_cell_of_the_bare_face": "1 Br", "area_angstrom2": 85.8, "film_principal_strains": [0.042, -0.0176], "angle_as_laid_between_film_shortest_in_plane_bond_and_face_shortest_repeat_degrees": 7.1, "k_mesh": [3, 3, 1], "electron_barrier_with_HSE06_edges_eV": 1.21, "ceramic_HSE06_gap_on_its_mesh_eV": 5.18, "barrier_range_over_the_middle_atoms_eV": 0.14, "barrier_definition": "The bulk's HSE06 conduction edge, lined up on the electrostatic potential at the slab's middle atoms, less the slab's r²SCAN+rVV10 Fermi level. The range is the span of those atoms' line-ups. That span is between single sites of a thin, relaxed slab, and isn't the mean's error. In 173 test designs the innermost atoms alone moved the mean by at most about 0.25 eV.", "bulk_HSE06_and_r2SCAN_edges_seconds_on_16_CPUs": 27, "crystals": ["LaOBr is indexed in P4/nmm, with a = 4.143 Å, c = 7.410 Å, as DFT relaxed it. It started from the Crystallography Open Database's entry 1530049, which PET-MAD relaxed first."], "structure_relaxed_by_PET_MAD": {"cell_angstrom": [[4.143, 8.287, 0.0], [-8.287, 4.143, 0.0], [0.0, 0.0, 33.029]], "elements": ["Br", "Br", "Br", "Br", "Br", "La", "La", "La", "La", "La", "O", "O", "O", "O", "O", "O", "O", "O", "O", "O", "La", "La", "La", "La", "La", "Br", "Br", "Br", "Br", "Br", "Br", "Br", "Br", "Br", "Br", "La", "La", "La", "La", "La", "O", "O", "O", "O", "O", "O", "O", "O", "O", "O", "La", "La", "La", "La", "La", "Br", "Br", "Br", "Br", "Br", "Mo", "Mo", "Mo", "Mo", "Mo", "Mo", "Mo", "Mo", "Mo", "Mo", "Mo", "Mo", "Mo", "Mo", "Mo", "Mo", "Mo", "Mo", "Mo", "Mo", "Mo", "Mo", "Mo", "Mo", "Mo", "Mo", "Mo", "Mo", "Mo", "Mo", "Mo", "Mo", "Mo", "Mo", "Mo", "Mo", "Mo", "Mo", "Mo", "Mo", "Mo", "Mo", "Mo", "Mo", "Mo", "Mo", "Mo", "Mo"], "positions_angstrom": [[-2.073, 4.141, 5.5], [-2.073, 8.285, 5.5], [-6.217, 4.141, 5.5], [2.07, 4.141, 5.5], [2.07, 8.285, 5.5], [-4.145, 6.213, 7.087], [-4.145, 10.357, 7.087], [-0.002, 2.07, 7.087], [-0.002, 6.213, 7.087], [-0.002, 10.357, 7.087], [-4.146, 4.142, 8.278], [-4.146, 8.285, 8.278], [4.141, 8.285, 8.278], [-0.002, 4.142, 8.278], [-0.002, 8.285, 8.278], [-2.074, 6.214, 8.278], [-2.074, 10.357, 8.278], [-6.217, 6.214, 8.278], [2.07, 6.214, 8.278], [-2.074, 2.07, 8.278], [-2.074, 4.142, 9.472], [-2.074, 8.285, 9.472], [-6.217, 4.142, 9.472], [2.07, 4.142, 9.472], [2.07, 8.285, 9.472], [-4.143, 6.215, 10.97], [-4.143, 10.359, 10.97], [0.0, 2.072, 10.97], [0.0, 6.215, 10.97], [-4.143, 2.072, 10.97], [-2.067, 4.137, 13.078], [-2.062, 8.288, 13.086], [-6.218, 4.128, 13.078], [2.081, 4.149, 13.079], [2.071, 8.276, 13.087], [-4.136, 6.208, 14.5], [-4.138, 10.354, 14.522], [0.004, 2.066, 14.503], [0.011, 6.222, 14.519], [0.002, 10.339, 14.518], [-4.144, 4.121, 15.735], [-4.132, 8.288, 15.764], [4.151, 8.273, 15.768], [0.018, 4.152, 15.74], [0.011, 8.28, 15.838], [-2.053, 6.22, 15.751], [-2.058, 10.343, 15.795], [-6.206, 6.207, 15.734], [2.077, 6.218, 15.799], [-2.072, 2.05, 15.754], [-2.066, 4.136, 16.894], [-2.079, 8.271, 16.946], [-6.212, 4.143, 16.911], [2.086, 4.131, 16.91], [2.095, 8.291, 16.951], [-4.126, 6.136, 18.344], [-4.134, 10.341, 18.499], [0.011, 2.139, 18.349], [-0.133, 6.128, 18.655], [0.122, 10.427, 18.64], [-4.012, 8.947, 20.905], [-1.898, 13.054, 21.024], [-4.286, 11.707, 20.9], [-6.758, 10.401, 20.953], [-2.251, 15.894, 21.021], [-4.655, 14.422, 20.919], [-7.051, 13.102, 20.953], [-9.521, 11.702, 20.948], [-5.076, 17.194, 20.928], [-7.36, 15.897, 20.929], [-1.529, 10.253, 20.95], [0.502, 14.52, 20.923], [-2.601, 8.248, 23.06], [-0.516, 12.416, 23.044], [-2.956, 10.993, 23.051], [-5.34, 9.666, 23.051], [-0.856, 15.188, 23.06], [-3.294, 13.759, 23.058], [-5.694, 12.414, 23.06], [-8.114, 11.014, 23.039], [-3.635, 16.532, 23.042], [-6.05, 15.168, 23.058], [-8.467, 13.792, 23.039], [-6.388, 17.925, 23.058], [-3.977, 8.946, 25.306], [-1.905, 13.09, 25.306], [-4.322, 11.709, 25.306], [-6.739, 10.328, 25.306], [-2.25, 15.852, 25.306], [-4.667, 14.471, 25.306], [-7.084, 13.09, 25.306], [-9.501, 11.709, 25.306], [-5.012, 17.233, 25.306], [-7.429, 15.852, 25.306], [-1.56, 10.328, 25.306], [0.512, 14.471, 25.306], [-2.596, 8.256, 27.529], [-0.524, 12.399, 27.529], [-2.941, 11.018, 27.529], [-5.358, 9.637, 27.529], [-0.869, 15.162, 27.529], [-3.286, 13.78, 27.529], [-5.703, 12.399, 27.529], [-8.12, 11.018, 27.529], [-3.631, 16.543, 27.529], [-6.048, 15.162, 27.529], [-8.465, 13.78, 27.529], [-6.394, 17.924, 27.529]]}, "structure_relaxed_by_DFT": {"cell_angstrom": [[4.143, 8.287, 0.0], [-8.287, 4.143, 0.0], [0.0, 0.0, 33.029]], "elements": ["Br", "Br", "Br", "Br", "Br", "La", "La", "La", "La", "La", "O", "O", "O", "O", "O", "O", "O", "O", "O", "O", "La", "La", "La", "La", "La", "Br", "Br", "Br", "Br", "Br", "Br", "Br", "Br", "Br", "Br", "La", "La", "La", "La", "La", "O", "O", "O", "O", "O", "O", "O", "O", "O", "O", "La", "La", "La", "La", "La", "Br", "Br", "Br", "Br", "Br", "Mo", "Mo", "Mo", "Mo", "Mo", "Mo", "Mo", "Mo", "Mo", "Mo", "Mo", "Mo", "Mo", "Mo", "Mo", "Mo", "Mo", "Mo", "Mo", "Mo", "Mo", "Mo", "Mo", "Mo", "Mo", "Mo", "Mo", "Mo", "Mo", "Mo", "Mo", "Mo", "Mo", "Mo", "Mo", "Mo", "Mo", "Mo", "Mo", "Mo", "Mo", "Mo", "Mo", "Mo", "Mo", "Mo", "Mo", "Mo"], "positions_angstrom": [[-2.073, 4.141, 5.5], [-2.073, 8.285, 5.5], [-6.217, 4.141, 5.5], [2.07, 4.141, 5.5], [2.07, 8.285, 5.5], [-4.145, 6.213, 7.087], [-4.145, 10.357, 7.087], [-0.002, 2.07, 7.087], [-0.002, 6.213, 7.087], [-0.002, 10.357, 7.087], [-4.146, 4.142, 8.278], [-4.146, 8.285, 8.278], [4.141, 8.285, 8.278], [-0.002, 4.142, 8.278], [-0.002, 8.285, 8.278], [-2.074, 6.214, 8.278], [-2.074, 10.357, 8.278], [-6.217, 6.214, 8.278], [2.07, 6.214, 8.278], [-2.074, 2.07, 8.278], [-2.074, 4.142, 9.472], [-2.074, 8.285, 9.472], [-6.217, 4.142, 9.472], [2.07, 4.142, 9.472], [2.07, 8.285, 9.472], [-4.143, 6.215, 10.97], [-4.143, 10.359, 10.97], [0.0, 2.072, 10.97], [0.0, 6.215, 10.97], [-4.143, 2.072, 10.97], [-2.071, 4.14, 13.047], [-2.067, 8.29, 13.053], [-6.22, 4.132, 13.048], [2.078, 4.148, 13.049], [2.069, 8.278, 13.053], [-4.143, 6.211, 14.537], [-4.142, 10.354, 14.544], [0.002, 2.066, 14.538], [0.001, 6.222, 14.542], [0.002, 10.342, 14.542], [-4.147, 4.123, 15.715], [-4.141, 8.299, 15.75], [4.144, 8.265, 15.753], [0.006, 4.154, 15.715], [0.002, 8.281, 15.815], [-2.062, 6.227, 15.733], [-2.061, 10.342, 15.767], [-6.214, 6.21, 15.722], [2.064, 6.223, 15.768], [-2.077, 2.049, 15.735], [-2.071, 4.138, 16.918], [-2.08, 8.277, 16.965], [-6.211, 4.127, 16.932], [2.072, 4.149, 16.93], [2.085, 8.285, 16.967], [-4.149, 6.16, 18.275], [-4.142, 10.346, 18.449], [0.016, 2.122, 18.279], [-0.093, 6.126, 18.544], [0.088, 10.43, 18.536], [-4.024, 8.94, 20.904], [-1.906, 13.079, 21.016], [-4.263, 11.73, 20.902], [-6.767, 10.353, 20.975], [-2.241, 15.876, 21.014], [-4.636, 14.461, 20.909], [-7.073, 13.108, 20.981], [-9.498, 11.708, 20.98], [-5.049, 17.197, 20.92], [-7.384, 15.904, 20.918], [-1.522, 10.313, 20.974], [0.485, 14.488, 20.909], [-2.593, 8.25, 23.048], [-0.517, 12.416, 23.066], [-2.94, 11.015, 23.046], [-5.348, 9.652, 23.046], [-0.855, 15.185, 23.069], [-3.291, 13.769, 23.069], [-5.697, 12.418, 23.048], [-8.106, 11.029, 23.072], [-3.628, 16.538, 23.065], [-6.047, 15.184, 23.047], [-8.47, 13.782, 23.073], [-6.384, 17.915, 23.047], [-3.972, 8.952, 25.265], [-1.9, 13.096, 25.265], [-4.317, 11.715, 25.265], [-6.734, 10.334, 25.265], [-2.245, 15.858, 25.265], [-4.662, 14.477, 25.265], [-7.079, 13.096, 25.265], [-9.496, 11.715, 25.265], [-5.008, 17.239, 25.265], [-7.425, 15.858, 25.265], [-1.555, 10.334, 25.265], [0.517, 14.477, 25.265], [-2.591, 8.262, 27.488], [-0.519, 12.405, 27.488], [-2.936, 11.024, 27.488], [-5.353, 9.643, 27.488], [-0.864, 15.167, 27.488], [-3.281, 13.786, 27.488], [-5.698, 12.405, 27.488], [-8.115, 11.024, 27.488], [-3.626, 16.549, 27.488], [-6.044, 15.167, 27.488], [-8.46, 13.786, 27.488], [-6.389, 17.93, 27.488]]}, "notes_on_the_results": {"warnings": ["The ceramic itself would cleave for less than the work of adhesion, at 0.47 J/m²."]}, "run_times": ["search of a film's placings with PET-MAD (108 atoms): 41 s on 16 vCPUs (Intel Xeon).", "r²SCAN+rVV10 relaxation of a slab, 5 runs (48 to 108 atoms): 90 to 377 s each on 16 vCPUs (AMD EPYC, Intel Xeon).", "r²SCAN+rVV10 levels of a slab (108 atoms): 79 s on 16 vCPUs (AMD EPYC)."]}